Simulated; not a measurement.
{"formula": "Bi2Cu2HfO4S2", "space_group": "I4/mmm", "property": "Bader charges", "method": {"name": "r²SCAN, with Bader's analysis of the density", "program": "our DFT code", "known_error": "In our tests on over 100 crystals, our DFT code's and VASP's mean charges of an element differed by 0.01 e in the median, and by about 0.3 e at most, in perchlorates, where our DFT code's match a calculation with all the electrons."}, "notes": ["A Bader charge is not an oxidation state: in a salt it's usually smaller, and in an alloy it also counts how the atoms share the space.", "Our own script averages the atoms' charges, and gives any maximum of the density on a bond between two like atoms of a non-metal or metalloid to those atoms.", "The values leave out spin–orbit coupling.", "The remaining notes are on the crystal's structure and ground state.", "r²SCAN binds monovalent Cu in oxides too weakly against divalent Cu and the metal, by about 0.1 eV for each Cu atom in our test against measurement. So it makes Cu₂O unstable against CuO and Cu, though the real one is stable.", "The ground state's two gaps alone don't show whether spin–orbit coupling has inverted the bands.", "r²SCAN puts Cu's and Ag's filled d levels too high, so such a compound's gap is typically 0.8 to 1.5 eV too narrow, and can close.", "With spin–orbit coupling a gap in r²SCAN is usually too narrow, unless the bands are inverted, so it needn't be nearer the real one than the gap without."], "values": {"mean_charges_e": {"Bi": 1.83, "Cu": 0.46, "Hf": 2.77, "O": -1.32, "S": -1.04}, "mean_basin_volumes_Å3": {"Bi": 17.8, "Cu": 11.8, "Hf": 10.1, "O": 11.9, "S": 21.1}}, "structure": {"cell": {"a": 3.727, "c": 22.893}, "sites": [["Bi", "4e", 0, 0, 0.3881], ["Cu", "4d", 0, 0.5, 0.25], ["Hf", "2a", 0, 0, 0], ["O", "8g", 0, 0.5, 0.054], ["S", "4e", 0, 0, 0.1849]], "relaxed_in": "r²SCAN", "starting_structure": "a calculated one from the Alexandria database"}, "ground_state": {"method": "r²SCAN", "program": "our DFT code", "energy_above_hull_meV_per_atom": 50, "magnetic_order": "none"}, "run_times": {"this_property": ["Our DFT code, r²SCAN single point with Bader charges (11 atoms, 256 k-points): 20 s on 4 vCPUs (AMD EPYC)."]}}